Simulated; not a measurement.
{"formula": "Co4Ni4Ir", "space_group": "C2/m", "property": "magnetic ground state among collinear orders", "method": {"name": "r²SCAN", "program": "dft", "known_error": "On metals of V to Ni other than oxides and halides in our tests, it told rightly whether a magnet has a net moment or is an antiferromagnet in 82 of 96, made strong magnets' net moments 14% too large on average, and gave moments to 13 of 22 that have no magnetic order. Its competing phases and elements may have used any of our builds. Put on one zero, their energies agreed within 0.13 meV per atom in nine of ten, but about one magnetic run in fifty ended in another state."}, "notes": ["The moments are spins alone, and a site's is that within a sphere whose radius is about 0.4 of its atom's shortest bond.", "A label such as Co1 counts that element's sites, in the structure's order.", "The values with spin–orbit coupling rest on a further run, with no atom moved and the spins started along c. All the others leave it out.", "Moments that are too large can reverse the polarisation's sign, as they do in iron.", "r²SCAN puts the magnetic metals Cr, Fe and Co too low in energy beside many of their compounds, so one that has been made can seem unstable, most of all where that element is among its competing phases.", "In our tests r²SCAN made most magnetic metals' net moments too large, a few by over half. A weak moment can be several times too large, and even a large one may not be real.", "The magnetic orders were compared without spin–orbit coupling, which is strong on Ir, and can change which is lowest."], "caution": "Some of these results are doubtful; see the notes after them.", "structure": {"cell": {"a": 10.675, "b": 3.577, "c": 5.533, "beta": 108.56}, "sites": [["Co", "4i", 0.2249, 0, 0.3357], ["Co", "4i", 0.3294, 0, 0.0019], ["Ni", "4i", 0.1123, 0, 0.6645], ["Ni", "4i", 0.4428, 0, 0.6592], ["Ir", "2a", 0, 0, 0]], "relaxed_in": "r²SCAN", "starting_structure": "a calculated one from the Alexandria database"}, "values": {"magnetic_order": "ferromagnetic", "kind_of_order_is_decided_in_this_method": true, "net_moment_μB_per_formula_unit": 11.12, "magnetisation_T": 1.29, "site_moments_μB": {"Co1": 2.01, "Co2": 2.03, "Ni1": 0.77, "Ni2": 0.74, "Ir": 0.76}, "spin_polarisation_at_fermi_level_percent": -69, "with_spin_orbit": {"sizes_of_spin_moments_μB": {"Co": 2.01, "Ni": 0.75, "Ir": 0.74}, "net_spin_moment_μB_per_formula_unit": 11.05}, "without_it_on_the_same_k_points": {"sizes_of_spin_moments_μB": {"Co": 2.02, "Ni": 0.76, "Ir": 0.77}, "net_spin_moment_μB_per_formula_unit": 11.14}, "list_of_orders": [{"order": "parallel spins", "energy_meV_per_magnetic_atom": 0}, {"order": "spins opposed in all of the Co1–Ni2 pairs at 2.44 Å, all of the Ni2–Ni2 pairs at 2.44 Å, none of the Co2–Co2 pairs at 2.46 Å and all of the Ni1–Ni2 pairs at 2.47 Å (0.2 to 0.5 μB on Ni)", "energy_meV_per_magnetic_atom": 89}, {"order": "spins opposed in none of the Co1–Ni2 pairs at 2.44 Å, 1/4 of the Co2–Co2 pairs at 2.46 Å and none of the Ni1–Ni2 pairs at 2.47 Å (0.4 to 0.7 μB on only half of the Ni and 0.2 μB on Ir)", "energy_meV_per_magnetic_atom": 92}]}, "ground_state": {"method": "r²SCAN", "program": "dft", "energy_above_hull_meV_per_atom": 26}, "notes_on_the_results": {"notes": ["By their coarse meshes of k-points, the list's energies can be several meV off.", "The polarisation is averaged over about 0.1 eV, and is negative since it favours the minority spin.", "This is the lowest state found from 43 collinear starts. The list's distances and energies, per Co or Ni atom, are from rougher runs with fewer k-points, on the structure relaxed from parallel spins. With the two compared states relaxed and with the full k-points, the best other state lies 80 meV per Co or Ni atom higher. The list leaves out further states, from +132 up."]}}